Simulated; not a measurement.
{"formula": "Ba2Al6O11", "space_group": "Pnnm", "property": "barrier to an ion's migration", "of": {"ion": "Ba", "charge": 2, "mechanism": "interstitial", "path": "the easiest"}, "method": {"name": "HSE06 in a supercell, on paths from nudged elastic bands in the learned potential PET-MAD", "program": "The DFT code, with UPET 0.3.1 and ASE 3.30 for the paths", "known_error": "In our tests on 21 barriers of charged defects in insulators, nearly all of them vacancies, HSE06 missed the measured one by 0.16 eV on average and was too low in 17, where r²SCAN missed by 0.13 eV."}, "notes": ["The barrier is the least energy, above the lowest form of one isolated interstitial, at which the hops that were found join into an endless path. The energy to make the interstitial, its binding to other defects, and zero-point motion are left out.", "The supercell has 152 atoms and repeats every 9.8 Å, with the crystal's lattice held. The interstitial is made by adding Ba²⁺, against a uniform background charge, so no polaron goes with it. The lattice is r²SCAN's, and HSE06's own could give another barrier. The potential has no notion of charge, so its own energies may be those of another charge.", "The potential's own figures, the hops' lengths and the size corrections come from structures that the learned potential PET-MAD relaxed and DFT didn't. The potential was trained on r²SCAN, and has no notion of charge.", "Each energy has its own size correction, for the strain between the defect and its periodic copies, which the potential finds in a cell of 304 atoms. The nearest copies lie hardly farther off in the larger cell, so it shows only part of the strain. By a sum over point charges, the charge's interaction with its copies makes the barrier too high by about 0.9 eV divided by the static permittivity, which wasn't calculated.", "HSE06 samples the supercell's whole zone with one special k-point.", "The search follows a limited number of forms and hops, and can miss a lower path.", "Fixed settings of the search for hops, unless a run says otherwise: BFGS relaxes the defect's forms to 0.015 eV/Å or for 150 steps, whichever comes first. Each hop is first relaxed halfway along, in up to 5 of the roomiest ways past the atoms in between. Only hops that may bear on a barrier, and a few more, get a band, by one of those ways. Another way gets one only if its middle lies below that band's top, so a lower way can be missed. A band starts with 5 to 9 images between its ends, and has springs of 1 eV/Å² and the improved tangent. FIRE moves it to 0.3 eV/Å or for 25 steps, and then, with its top image climbing and looser limits for the others, to 0.04 eV/Å or for 80 steps. A band that passes a resting place is split there. A top image that hasn't settled is then moved on its own, by BFGS. A hop is given up if its ends relax to other places, if over 0.12 eV/Å is left on its top image, or if an atom jumps over 2.2 Å between images. In a larger cell BFGS relaxes each form and saddle to 0.01 eV/Å or for 110 steps, with a saddle kept from moving along its unstable mode, or along its band if none is found. It counts as lost there if its fastest atom's distance to one of its 4 nearest neighbours changes by over 0.3 Å. Any band still running 120 minutes into the search is stopped, and so is any relaxation at 180 minutes.", "Fixed settings of the denser bands in PET-MAD: up to 12 hops that still have no saddle, and may decide the easiest path or the barrier that was asked for, get such bands from two starts, and keep the lower. Those have 7 to 35 images between their ends, whatever number the run has set, and springs of 5 eV/Å². FIRE moves them whole for up to 250 steps, and only then do their top images climb, by BFGS. They are given up 220 minutes into the search, and in this potential the search's other two limits on time are 180 minutes longer than usual.", "Fixed settings of DFT's correction of a hop: it takes up to 10 quasi-Newton steps, which start from the potential's force constants and move no atom over 0.2 Å. They end once the next is predicted to change the energy by under 0.02 eV, or 0.06 after the last that is allowed, and that change is added. A saddle whose first forces reach 0.15 eV/Å (rms) is also tested by a step off it, if any step is left. HSE06 takes its own such steps after the semilocal functional's, from that one's geometry and force constants wherever it has settled the cell.", "The remaining notes are on the crystal's structure and ground state.", "The gap in r²SCAN is typically 20 to 30% too narrow, by our tests."], "structure": {"cell": {"a": 4.923, "b": 22.766, "c": 8.483}, "sites": [["Ba", "4g", 0.0305, 0.1558, 0], ["Ba", "4g", 0.3936, 0.6386, 0], ["Al", "2a", 0, 0, 0], ["Al", "2c", 0, 0.5, 0], ["Al", "4e", 0, 0, 0.3327], ["Al", "8h", 0.011, 0.4274, 0.3194], ["Al", "8h", 0.1129, 0.2869, 0.2039], ["O", "4g", 0.0649, 0.2953, 0], ["O", "4g", 0.3274, 0.4579, 0], ["O", "4g", 0.3338, 0.0565, 0], ["O", "8h", 0.011, 0.3501, 0.3058], ["O", "8h", 0.0365, 0.7792, 0.2644], ["O", "8h", 0.1519, 0.9538, 0.1626], ["O", "8h", 0.1763, 0.5461, 0.1601]], "relaxed_in": "r²SCAN", "starting_structure": "a guess, made by putting other elements into another crystal's structure, and relaxing or resizing it with learned potentials"}, "values": {"barrier_eV": 1.84, "path_crosses_the_crystal": "along a", "hops_calculated_in_DFT": [{"between": "two like interstitial sites", "atoms_move_by_Å": [3.16, 2.82], "saddle_above_the_lowest_form_eV": 1.84}], "neighbours_of_the_ion_that_moves_farthest": {"at_the_limiting_saddle": "6 O at 2.50 to 2.71 Å, 2 more O at 3.03 Å and 6 Al at 3.04 to 3.28 Å", "nearest_other_atom_there": "Ba at 3.03 Å", "nearest_O_there_had_they_not_moved": "2.05 to 3.10 Å", "nearest_O_when_it_is_on_its_lattice_site": "9 at 2.71 to 3.04 Å"}, "size_correction_in_the_barrier_eV": -0.14, "by_the_learned_potential_alone": {"barrier_eV": 1.7, "energies_along_the_limiting_hop_without_size_correction_eV": [0.01, 0.27, 1.04, 1.84, 1.02, 0.27, 0.01], "limiting_hop_bows_by_Å": 0.1}}, "ground_state": {"method": "r²SCAN", "program": "dft", "energy_above_hull_meV_per_atom": 0, "magnetic_order": "none"}, "notes_on_the_results": {"notes": ["As the potential relaxes it, without DFT, the interstitial is at (0.57, 0.23, 0.00), with 8 O at 2.57 to 2.95 Å, 4 Al at 2.86 to 3.18 Å and 3 Ba at 3.15 to 3.45 Å.", "For comparison, r²SCAN by the DFT code puts the limiting saddle 1.86 eV above the same form of the interstitial, with the same correction for the cell's size, where HSE06 has 1.84.", "On the interstitial as r²SCAN had relaxed it, HSE06 found forces of 0.05 eV/Å (rms), for which the change from relaxing, under 0.02 eV, was only estimated. On the saddle as r²SCAN had relaxed it, HSE06 found forces of 0.05 eV/Å (rms), and took 1 step, which moved atoms by up to 0.06 Å.", "Of 5 candidate hops, the potential has a finished band for each. With no correction for the cell's size, it has the limiting hop's top at 1.84 eV. The lowest hops that this calculation left to the potential are one of 4.92 Å along a, with its top at 2.98 eV; one of 4.99 Å, at 3.07 eV by a path that bows 3.0 Å; one in which 2 atoms move, but not in step, by 4.98 and 2.82 Å, at 3.08 eV.", "In the supercell the potential has 1.84 eV for the saddle that limits its own easiest path, and on the same structures, with no atom moved, a second potential, PET-OMat, has 2.03 eV."]}, "run_times": {"this_property": ["HSE06 single point, 4 runs: from 20 s (76 atoms, 4 k-points) to 2.1 min (153 atoms, 1 k-point, charged cell) on 16 vCPUs (Intel Xeon), summing to 6.0 min.", "r²SCAN single point (76 atoms, 4 k-points): 19 s on 4 vCPUs (Intel Xeon).", "r²SCAN single point, 4 runs (153 atoms, 1 k-point, charged cell): 23 to 34 s each on 16 vCPUs (Intel Xeon), summing to 1.9 min.", "The learned potential PET-MAD, relaxations and nudged elastic bands for an interstitial's hops, then single points of the smaller cell in PET-OMat (153 atoms, at least 5 paths, minima and saddles relaxed again with 305 atoms): 89 min on 16 vCPUs (Intel Xeon).", "The learned potential PET-MAD, finite-difference Hessian to precondition DFT's steps, 2 runs (153 atoms): 5.0 to 5.2 min each on 4 vCPUs (AMD EPYC).", "Together these used 27 vCPU-hours."]}}